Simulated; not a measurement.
{"formula": "K3SmGa3B12S12I", "space_group": "P6_322", "property": "relaxed structure and ground state", "method": {"name": "r²SCAN-L", "program": "VASP 6.6.1", "in_general": "The crystal is relaxed with density functional theory in VASP, a plane-wave PAW code, using r²SCAN-L, a meta-GGA functional that takes the density's Laplacian in place of the orbitals' kinetic energy, with spin. DFT starts from a learned potential's guess (PET-MAD or PET-OMat) where that lies near the starting structure, and from the starting structure too where the guess goes far. A few collinear magnetic orders are tried wherever a moment survives, and the relaxation keeps the starting symmetry unless such an order lowers it. All this is at 0 K, for perfectly ordered crystals, without zero-point energy, spin–orbit coupling, a Hubbard U or long-range dispersion forces. VASP gives the energies, forces and stresses, and our own optimiser moves the atoms and the cell, with the stress corrected for the finite cutoff. With moments it converges badly in VASP at these settings. In our tests on 16 small magnets a tenth of its runs failed, and only four crystals had a result after four or more hours on 16 CPUs. Four elements that it doesn't take here converged in it to energies that seem too low by over 0.1 eV per atom, and a compound could do the same.", "caveats": ["Sm's empty 4f level may really lie below the conduction band, and narrow the gap.", "Holding 4f in the core can leave false steps in formation energy against La and Lu, which keep it in the valence. We haven't measured them in r²SCAN-L. A frozen 4f shell overstates the lanthanides' contraction. In our r²SCAN tests against measured cells, insulators' volumes were typically 2% too large with Pr or Nd and 1 to 2% too small with Dy to Tm, against 0.5% too large with Y, La or Lu.", "Spin–orbit coupling, which is left out, may narrow this gap. In our tests on 207 iodides, pooled over methods from PBE and r²SCAN to hybrids and G₀W₀, it took 0.2 eV off the gap in the median, and up to 0.5.", "In our tests this functional took one or more elements, which it isn't run on, to energies that seem too low by over 0.1 eV per atom. A compound could do the same.", "Our PAW files hold the 4f electrons of Sm in the core, as those of a trivalent ion, so its 4f moments and levels are left out unless a method treats that shell by name."]}, "notes": ["Sm is calculated as trivalent, with its 4f electrons held in the core, so their moment and levels are left out."], "values": {"volume_Å3_per_atom": 20.99, "density_g_per_cm3": 2.76, "formation_energy_eV_per_atom": -0.9, "band_gap_eV": 2.63, "least_direct_gap_eV": 2.63, "magnetic_order_without_4f_moments": "none"}, "structure": {"cell": {"a": 12.905, "c": 9.314}, "sites": [["K", "6g", 0.782, 0, 0], ["Sm", "2c", "1/3", "2/3", 0.25], ["Ga", "6g", 0.4596, 0, 0], ["B", "12i", 0.2042, 0.5361, 0.7842], ["B", "12i", 0.2526, 0.5886, 0.6064], ["S", "12i", 0.0667, 0.3923, 0.8207], ["S", "12i", 0.1591, 0.5065, 0.4468], ["I", "2b", 0, 0, 0.25]], "relaxed_in": "r²SCAN-L", "starting_structure": "a measured one from the Crystallography Open Database", "before_relaxation": {"space_group": "P6_322", "cell": {"a": 12.921, "c": 9.318}, "sites": [["K", "6g", 0.7851, 0, 0], ["Sm", "2c", "1/3", "2/3", 0.25], ["Ga", "6g", 0.4618, 0, 0], ["B", "12i", 0.2034, 0.5358, 0.7832], ["B", "12i", 0.2504, 0.5879, 0.6062], ["S", "12i", 0.0645, 0.393, 0.8205], ["S", "12i", 0.1592, 0.5067, 0.4459], ["I", "2b", 0, 0, 0.25]]}}, "measured": ["Measured at an unlisted temperature: a = 12.921 Å and c = 9.318 Å (Guo et al., Chemical Communications, 2009; COD 7104623). The relaxed volume is 0.3% smaller. In the measured cell, the relaxed fractional coordinates put every atom within 0.04 Å of its measured place."], "notes_on_the_results": {"notes": ["Relaxed K₃SmGa₃B₁₂S₁₂I: space group P6_322, 64 atoms in the primitive cell, 20.99 Å³ per atom, 2.76 g/cm³", "Neighbours: K has 4 S (2 at 3.27 and 2 at 3.58 Å) and 2 I at 3.65 Å [2 more S at 4.01 Å]. Sm has 6 S at 2.84 Å [SmS₆ octahedron, angles 83 to 102°]. Ga has 4 S (2 at 2.24 and 2 at 2.36 Å) [GaS₄ tetrahedron, angles 103 to 117°]. B1 and B2 have 5 B at 1.77 to 1.82 Å and 1 S at 1.85 to 1.87 Å. S1 has 1 B at 1.85 Å, 1 Ga at 2.24 Å (B–S–Ga 96°) and 1 K at 3.58 Å. S2 has 1 B at 1.87 Å, 1 Ga at 2.36 Å (B–S–Ga 96°), 1 Sm at 2.84 Å and 1 K at 3.27 Å. I has 6 K at 3.65 Å.", "Formation energy: −0.900 eV per atom, from bcc K (space group Im-3m), rhombohedral Sm (space group R-3m), α-Ga (space group Cmce), α-rhombohedral B (space group R-3m), orthorhombic S₈ (space group Fddd) and solid I₂ (space group Cmce).", "Holding 4f in the core can leave false steps in formation energy against La and Lu, which keep it in the valence. We haven't measured them in r²SCAN-L. A frozen 4f shell overstates the lanthanides' contraction. In our r²SCAN tests against measured cells, insulators' volumes were typically 2% too large with Pr or Nd and 1 to 2% too small with Dy to Tm, against 0.5% too large with Y, La or Lu. Sm's empty 4f level may really lie below the conduction band, and narrow the gap.", "Magnetism: no moments survive from a start with parallel spins. Sm's 4f moment is left out, since its 4f electrons are held in the core.", "Band gap (r²SCAN-L): 2.63 eV, direct, at Γ. Spin–orbit coupling, which is left out, may narrow this gap. In our tests on 207 iodides, pooled over methods from PBE and r²SCAN to hybrids and G₀W₀, it took 0.2 eV off the gap in the median, and up to 0.5."]}, "run_times": {"this_calculation": ["The learned potential PET-OMat, first guess at the structure, which DFT may not use (64 atoms): 14 s on 4 vCPUs (Intel Xeon).", "VASP, r²SCAN-L single point, 2 runs (64 atoms): 24 min (36 k-points) and 48 min (2×2×2 k-mesh, spin-polarised, light settings) on 16 vCPUs.", "The learned potential PET-OMat, finite-difference Hessian to precondition DFT's relaxation (64 atoms): 12 s on 4 vCPUs (AMD EPYC).", "VASP, r²SCAN-L relaxation (64 atoms, 2×2×2 k-mesh, 4 steps): 41 min on 16 vCPUs (AMD EPYC).", "VASP, r²SCAN-L single point with band energies (64 atoms, 12 k-points, bands at 31 k-points): 62 min on 16 vCPUs (AMD EPYC).", "Together these used 47 vCPU-hours."]}}